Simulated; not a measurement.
{"formula": "KTlGa2I4", "space_group": "P2/m", "property": "effective masses", "method": {"name": "r²SCAN+rVV10 without spin–orbit coupling or phonons, as the bare bands' conductivity masses, averaged over each edge's carriers at 300 K", "program": "The DFT code and BoltzTraP2 26.3.1", "known_error": "Without spin–orbit coupling, masses in compounds of Tl, Pb, Bi, Po or At can be far off, and in our tests on two lead chalcogenides were about four times the measured ones or more."}, "notes": ["A carrier's mass is the harmonic mean over directions.", "The distance to the next band is the least at one k-point, among the states within 0.1 eV of the edge.", "Spin–orbit coupling on its heavy atoms can change the masses markedly.", "Coordinates of k are in the reciprocal axes of the conventional cell.", "The remaining notes are on the crystal's structure and ground state.", "Without spin–orbit coupling, the gap in r²SCAN+rVV10 of a halide of Tl or Pb is typically about 10% too narrow.", "With spin–orbit coupling a gap in r²SCAN+rVV10 is usually too narrow, so it needn't be nearer the real one than the gap without."], "values": {"electron_mass_mₑ": 0.32, "electron_masses_by_direction_mₑ": {"along [101]": 0.23, "along b": 0.27, "along [10−1]": 0.75}, "electron_density_of_states_mass_mₑ": 0.39, "effective_density_of_conduction_states_at_300_K_per_cm3": 6.2e+18, "conduction_bottom_at": "zone-boundary point k = (0.5, 0.5, −0.5)", "distance_to_the_next_conduction_band_eV": 0.16, "hole_mass_mₑ": 0.35, "hole_masses_by_direction_mₑ": {"at 16° from the normal to the ab plane": 0.32, "at 16° from a": 0.35, "along b": 0.37}, "hole_density_of_states_mass_mₑ": 0.49, "effective_density_of_valence_states_at_300_K_per_cm3": 8.7e+18, "valence_top_at": "zone-boundary point k = (0.5, 0.5, −0.5)", "distance_to_the_next_valence_band_eV": 1.0}, "structure": {"cell": {"a": 8.247, "b": 4.755, "c": 8.322, "beta": 109.23}, "sites": [["K", "1a", 0, 0, 0], ["Tl", "1e", 0.5, 0.5, 0], ["Ga", "1f", 0, 0.5, 0.5], ["Ga", "1g", 0.5, 0, 0.5], ["I", "2m", 0.2423, 0, 0.7312], ["I", "2n", 0.2547, 0.5, 0.2681]], "relaxed_in": "r²SCAN+rVV10", "starting_structure": "a calculated one from the Alexandria database"}, "ground_state": {"method": "r²SCAN+rVV10", "program": "dft", "energy_above_hull_meV_per_atom": 108, "magnetic_order": "none"}, "run_times": {"this_property": ["r²SCAN+rVV10 single point with band energies (8 atoms, 32 k-points, bands at 52 k-points): 20 s on 4 vCPUs (Intel Xeon).", "r²SCAN+rVV10 single point with band energies, 5 runs (8 atoms, 32 k-points): from 9 s (bands at 190 k-points) to 31 s (bands at 320 k-points) on 16 vCPUs (Intel Xeon), summing to 92 s.", "BoltzTraP2, band interpolation and Boltzmann transport (8 atoms, 3 bands, 741 irreducible k-points): 24 s on 4 vCPUs (AMD EPYC).", "Together these used 27 vCPU-minutes."]}}